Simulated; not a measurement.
{"formula": "LiCo6P4", "space_group": "P-6m2", "property": "phonon-limited electrical resistivity", "method": {"name": "An attempt at harmonic phonons and their coupling to each spin's electrons by linear response in PBEsol, without spin–orbit coupling", "program": "dft", "known_error": "It leaves out magnons and disorder of the spins, and in our tests it gave 0.24 to 0.79 times the measured resistivities of seven magnets that are ordered at 300 K, and Fe's current a polarisation of 21%, against 77% measured in a film (arXiv:2412.20531)."}, "notes": ["It's in PBEsol since we don't run r²SCAN's linear response on magnets.", "The remaining notes are on the crystal's structure and ground state.", "r²SCAN can give a metal moments that are too large, or that the real one lacks, and can choose the wrong order."], "structure": {"cell": {"a": 6.481, "c": 3.316}, "sites": [["Li", "1a", 0, 0, 0], ["Co", "3j", 0.5359, 0.4641, 0], ["Co", "3k", 0.2006, 0.7994, 0.5], ["P", "1c", "1/3", "2/3", 0], ["P", "3k", 0.8183, 0.1817, 0.5]], "relaxed_in": "r²SCAN", "starting_structure": "a calculated one from the Materials Project"}, "values": {"resistivity_300K_microohm_cm": null}, "ground_state": {"method": "r²SCAN", "program": "dft", "energy_above_hull_meV_per_atom": 0, "magnetic_order": "antiferromagnetic"}, "notes_on_the_results": {"notes": ["No value is given. PBEsol loses its moments, so the response would be of another state than the ground state's. Either state may be the real one."]}, "run_times": {"this_property": ["PBEsol single point (22 atoms, 36 k-points, spin-polarised): 61 s on 4 vCPUs (Intel Xeon).", "PBEsol single point, 2 runs (22 atoms, 432 k-points): 27 s and 93 s (spin-polarised) on 16 vCPUs (Intel Xeon).", "PBEsol relaxation (22 atoms, 180 k-points, 6 steps): 11 s on 16 vCPUs (AMD EPYC).", "Together these used 39 vCPU-minutes."]}}